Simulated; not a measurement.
{"formula": "NaClO2·3H2O", "space_group": "P-1", "property": "large polarons", "method": {"name": "r²SCAN+rVV10, by Fröhlich's model and Feynman's solution of it, from the band masses, the Born charges and the vibrations at Γ, with the response to a field in r²SCAN", "program": "dft", "known_error": "In our tests on six simple semiconductors and halides, the electrons' coupling lay within 20% of the value that follows from measurements in five (listed by Devreese, arXiv:cond-mat/0004497) and was half of it in CuCl (whose measured phonon we took from memory), and holes, edges of d or f bands and compounds of Pb, Bi or Po weren't tested."}, "notes": ["Masses are in electron masses, at the polar phonons' energy from each band edge, and α is the Fröhlich coupling. The model leaves out short-range forces, which can trap a carrier whatever its α.", "Here k is in the reciprocal vectors of the cell that is given.", "The remaining notes are on the crystal's structure and ground state.", "The gap in r²SCAN+rVV10 is typically 20 to 30% too narrow, by our tests."], "caution": "Some of these results are doubtful; see the notes after them.", "values": {"electron_frohlich_coupling": 6.32, "electron_polaron_binding_meV": null, "electron_polaron_mass_m_e": null, "hole_frohlich_coupling": 8.75, "hole_polaron_binding_meV": null, "hole_polaron_mass_m_e": null, "mean_longitudinal_polar_phonon_meV": 55}, "structure": {"cell": {"a": 5.301, "b": 6.348, "c": 8.625, "alpha": 72.03, "beta": 86.16, "gamma": 69.78}, "sites": [["Na", "2i", 0.2326, 0.0459, 0.1014], ["H", "2i", 0.0968, 0.9391, 0.6461], ["H", "2i", 0.124, 0.8143, 0.4342], ["H", "2i", 0.2005, 0.1832, 0.7591], ["H", "2i", 0.2392, 0.5952, 0.0684], ["H", "2i", 0.3125, 0.3778, 0.7615], ["H", "2i", 0.3601, 0.7253, 0.9153], ["Cl", "2i", 0.3904, 0.3264, 0.3766], ["O", "2i", 0.0114, 0.9111, 0.3352], ["O", "2i", 0.2153, 0.7517, 0.99], ["O", "2i", 0.3153, 0.663, 0.6243], ["O", "2i", 0.3211, 0.2172, 0.8217], ["O", "2i", 0.3219, 0.3168, 0.2053]], "relaxed_in": "r²SCAN+rVV10", "starting_structure": "a measured one from the Crystallography Open Database"}, "ground_state": {"method": "r²SCAN+rVV10", "program": "dft", "energy_above_hull_meV_per_atom": 96, "magnetic_order": "none"}, "notes_on_the_results": {"notes": ["ε∞ is 2.22 and ε₀ is 4.00, and 1/ε∞ − 1/ε₀, as a mean over directions, is 0.200. The longitudinal polar modes that screen most lie between 14 and 111 meV. One mean stands for them only roughly.", "Electrons, at the zone-boundary point k = (0.5, 0, −0.5): the conductivity mass is 2.0, and α uses ⟨√m⟩² = 3.2. Summed over the polar modes, α is 6.32, and with a mean phonon of 55 meV the length √(ħ/2mω) is 4.7 Å. The polaron is bound by 389 meV, and its mass is 110. With the band's anisotropy, the coupling is taken to add to the polaron's mass as α = 8.82 would in a round band. By direction and band, the masses run from about 0.90 to 20 or more, so one mass stands for them only roughly. The polaron's binding and mass count as no value, since so strongly coupled a carrier may well trap itself and hop, which a large polaron's model doesn't describe.", "Holes, at the zone-boundary point k = (0, 0.5, 0): the conductivity mass is 5.5, and α uses ⟨√m⟩² = 6.3. Summed over the polar modes, α is 8.75, and with a mean phonon of 55 meV the length √(ħ/2mω) is 3.3 Å. The polaron is bound by 608 meV, and its mass is 740. With the band's anisotropy, the coupling is taken to add to the polaron's mass as α = 10.34 would in a round band. By direction and band, the masses run from about 3.2 to 18 or more, so one mass stands for them only roughly. The polaron's binding and mass count as no value, since so strongly coupled a carrier may well trap itself and hop, which a large polaron's model doesn't describe.", "The remaining notes are on the crystal's structure and ground state.", "Its volume ends 8% smaller than in the measured structure from which it began. The calculation leaves out thermal and zero-point expansion."]}, "run_times": {"this_property": ["r²SCAN+rVV10 finite-difference Γ-point phonons with their ground state (26 atoms, 48 k-points): 4.0 min on 16 vCPUs (AMD EPYC).", "r²SCAN DFPT permittivity and Born charges with their ground state (26 atoms, 48 k-points, further k-points of its own for the field's response): 13 s on 16 vCPUs (AMD EPYC).", "r²SCAN+rVV10 single point with band energies, 2 runs (26 atoms, 48 k-points, bands at 189 k-points): 11 to 12 s each on 16 vCPUs (AMD EPYC).", "Together these used 73 vCPU-minutes."]}}